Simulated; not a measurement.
{"formula": "Ni3P", "space_group": "I-4", "property": "a calculation that gave no result", "of": {"calculation": "a search for hops in a learned potential", "settings": {"ion": "Ni", "by": "vacancy"}}, "method": {"name": "a search for hops in a learned potential, for the crystal as relaxed in r²SCAN", "program": "UPET 0.3.1, and the DFT code"}, "structure": {"cell": {"a": 8.866, "c": 4.328}, "sites": [["Ni", "8g", 0.0327, 0.1344, 0.2264], ["Ni", "8g", 0.0768, 0.6118, 0.0084], ["Ni", "8g", 0.1675, 0.7204, 0.4953], ["P", "8g", 0.0487, 0.2149, 0.7309]], "relaxed_in": "r²SCAN", "starting_structure": "a measured one from the Crystallography Open Database"}, "ground_state": {"method": "r²SCAN", "program": "dft", "energy_above_hull_meV_per_atom": 0, "magnetic_order": "none"}, "notes_on_the_results": {"notes": ["No barrier is given for Ni by vacancies, since the lowest path that was found between Ni's own sites needs a hop of 2.60 Å, while P's lie 2.19 Å from them, so that a cycle of jumps through those, which isn't tried, may be lower. So DFT had no sound path to calculate. The search ran in the learned potential PET-MAD, in a supercell of 48 atoms that repeats every 8.9 Å, with the crystal's lattice held. The vacancy and its saddles were then relaxed again in a cell of 288 atoms (15.4 Å), whose energies are given. The vacancy is lowest at Ni1. It is 0.16 eV higher at Ni3 and 0.25 eV higher at Ni2. Energies are counted from the vacancy's lowest form. The vacancy's lowest hops are one from Ni2 to Ni2, of 2.41 Å in the ab plane, with its saddle at 0.83 eV; one from Ni1 to Ni3, of 2.48 Å, at 1.01 eV; one from Ni1 to Ni3, of 2.60 Å along ⟨111⟩, at 1.04 eV; one from Ni1 to Ni3, of 2.52 Å, at 1.04 eV; one from Ni1 to Ni1, of 2.45 Å in the ab plane, at 1.06 eV. Of 19 candidate hops, 9 were followed to a saddle. As the potential relaxes them, without DFT, the hops that it followed to a saddle cross the crystal in all three directions at 1.04 eV, which fails a check and may be far off. That figure doesn't count as a value. Every barrier, place, length and energy here, but the perfect crystal's, comes from structures that the learned potential relaxed and DFT didn't. Within one search, any second potential only recalculates the energies, with no atom moved, and its figures aren't given here."]}, "run_times": {"this_calculation": ["The learned potential PET-MAD, relaxations and nudged elastic bands for a vacancy's hops (47 atoms, at least 9 paths, minima and saddles relaxed again with 287 atoms): 2.8 min on 16 vCPUs (AMD EPYC)."]}}